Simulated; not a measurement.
{"formula": "Sr2ZrPt4Sn3", "space_group": "P-4m2", "property": "electric field gradients and quadrupole couplings", "method": {"name": "r²SCAN", "program": "dft", "known_error": "These runs use's own PAW data, which differ from the ground state's."}, "notes": ["The gradients are for atoms at rest. Vzz is the tensor's principal value of largest size. A coupling is the size of eQVzz/h, for the isotope's tabulated quadrupole moment Q (Stone, IAEA, INDC(NDS)-0833, 2021). A site's number counts its element's sites in the structure's order.", "Spin–orbit coupling is left out, which can move the gradients at and beside Pt and Sn. In our tests it moved some heavy elements' by next to nothing, and Bi's in Bi₂Se₃ by over half."], "caution": "Some of these results are doubtful; see the notes after them.", "values": {"sites": {"Sr": {"Vzz_1e21_V_per_m2": 1.8, "asymmetry": 0.72, "isotope": "87Sr", "quadrupole_coupling_size_MHz": 13.3, "highest_NQR_line_MHz": 2.11}, "Zr": {"Vzz_1e21_V_per_m2": 6.7, "asymmetry": 0.0, "isotope": "91Zr", "quadrupole_coupling_size_MHz": 28.5, "highest_NQR_line_MHz": 8.55}, "Pt1": {"Vzz_1e21_V_per_m2": 9.49, "asymmetry": 0.0, "Vzz_axis": "along c"}, "Pt2": {"Vzz_1e21_V_per_m2": 5.7, "asymmetry": 0.0, "Vzz_axis": "along c"}, "Pt3": {"Vzz_1e21_V_per_m2": 29.1, "asymmetry": 0.65, "Vzz_axis": "at right angles to c"}, "Sn1": {"Vzz_1e21_V_per_m2": 5.49, "asymmetry": 0.0}, "Sn2": {"Vzz_1e21_V_per_m2": -3.92, "asymmetry": 0.02}}}, "structure": {"cell": {"a": 4.596, "c": 10.978}, "sites": [["Sr", "2g", 0, 0.5, 0.264], ["Zr", "1a", 0, 0, 0], ["Pt", "1c", 0.5, 0.5, 0.5], ["Pt", "1d", 0, 0, 0.5], ["Pt", "2g", 0, 0.5, 0.8653], ["Sn", "1b", 0.5, 0.5, 0], ["Sn", "2g", 0, 0.5, 0.6245]], "relaxed_in": "r²SCAN", "starting_structure": "a calculated one from the Alexandria database"}, "ground_state": {"method": "r²SCAN", "program": "dft", "energy_above_hull_meV_per_atom": 101, "magnetic_order": "none"}, "notes_on_the_results": {"notes": ["By Löwdin's projections in the DFT code, Pt1's d orbitals hold 9.13 electrons, and dxy + dx²−y² − (dxz + dyz)/2 − dz² is −0.03, with z along the axis of Vzz; Pt2's d orbitals hold 9.13 electrons, and dxy + dx²−y² − (dxz + dyz)/2 − dz² is −0.04, with z along the axis of Vzz; Pt3's d orbitals hold 9.01 electrons, and dxy + dx²−y² − (dxz + dyz)/2 − dz² is +0.06, with z along the axis of Vzz. These counts move charge from anions to cations, so they compare only between sites with like neighbours, and to about 0.03 electron. A positive imbalance makes Vzz more positive, but uneven p orbitals, which aren't counted, often outweigh it.", "The gradient at Pt1, Pt2 and Pt3 is what is left of large parts that cancel.", "At Sr, Zr, Sn1 and Sn2, a coarser mesh of k-points may change the gradient by up to a quarter, or by 0.04 × 10²¹ V/m² where it is small.", "We haven't compared a gradient at Pt1, Pt2 and Pt3 with measurement, so the known error doesn't cover it."]}, "run_times": {"this_property": ["r²SCAN single point with electric field gradients (10 atoms, 1,620 k-points): 96 s on 4 vCPUs (Intel Xeon).", "r²SCAN single point with electric field gradients on a coarser k-mesh as a check (10 atoms, 784 k-points): 50 s on 4 vCPUs (Intel Xeon).", "r²SCAN single point (10 atoms, 384 k-points): 70 s on 4 vCPUs (Intel Xeon).", "Together these used 14 vCPU-minutes."]}}